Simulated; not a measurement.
{"formula": "SnVO2", "space_group": "C2/m", "property": "altermagnetism and spin splitting", "method": {"name": "r²SCAN+U (U = 1 eV on V)", "program": "dft", "known_error": "Its classing of a given order agreed with a second analysis for all 137 antiferromagnets in our tests, so it is as sure as the calculated order and structure."}, "notes": ["These values belong to the calculated collinear order, which may well not be the real one, and another order would have others.", "The values leave out spin–orbit coupling.", "The remaining notes are on the crystal's structure and ground state.", "r²SCAN+U can choose the wrong magnetic order, or give one to a crystal that really has none.", "With a U, an order of the d orbitals can distort a crystal far more than it really does."], "caution": "The crystal's structure or ground state is in some doubt; see the notes after the results.", "structure": {"cell": {"a": 5.453, "b": 3.03, "c": 6.817, "beta": 104.52}, "sites": [["Sn", "2a", 0, 0, 0], ["V", "2d", 0, 0.5, 0.5], ["O", "4i", 0.1127, 0, 0.3468]], "relaxed_in": "r²SCAN+U (U = 1 eV on V)", "starting_structure": "a calculated one from the Alexandria database"}, "values": {"is_altermagnet": false, "largest_spin_moment_within_a_sphere_μB": 1.54}, "ground_state": {"method": "r²SCAN+U", "program": "dft", "energy_above_hull_meV_per_atom": 110, "magnetic_order": "antiferromagnetic", "kind_of_order_is_decided_in_this_method": false}, "notes_on_the_results": {"notes": ["In the calculated order, spins are parallel out to 3.03 Å, and opposed in all of the V–V pairs at 3.12 Å. The real crystal's pattern can be another.", "It isn't an altermagnet, since a translation takes one spin's atoms to the other's, which makes the two spins' bands the same at every k-point. None of the orders that were searched is one.", "The remaining notes are on the crystal's structure and ground state.", "The crystal's relaxation began in space group R-3m with 4 atoms in the primitive cell, and didn't keep that symmetry.", "The magnetic order is undecided, since the lowest states are too close to rank with confidence.", "The crystal comes out as a metal with its U, which suits insulators: a U favours moments, and an order of charges or orbitals that would open a gap can be missed."]}}